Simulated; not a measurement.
{"material": "amorphous Nb₀.₈La₀.₂O₂.₃ on GaN", "family": "amorphous insulators on GaN and silicon carbide", "design": {"channel": "GaN", "host": "Nb", "guest": "La", "share": 0.2, "nitrogen": 0}, "what": "one cell of amorphous Nb₀.₈La₀.₂O₂.₃", "formula": "La6Nb24O69", "method": "Quenched from the melt with the learned potential PET-MAD, which also gave the vibrations, and relaxed with its cell in r²SCAN (our DFT code). The gap with vibrations is from one snapshot, so its difference from the gap at rest is noisy. A gap is at Γ. It passes over one filled level for every 20 anions, and up to as many empty ones that are spread over fewer than ten atoms. The number of empty levels that are passed over is 0 in r²SCAN, 0 in HSE06, and in dielectric-dependent PBE0 0 at rest and 2 in the snapshot. So those four gaps may not all end on the same level. With no empty level passed over in each, and the same filled ones, the gaps would be 3.58, 4.63, 5.34 and 4.80 eV. Our DFT code is version 0.2.0, and VASP is version 6.6.1, in our patched build r10. PET-MAD gives forces in two ways, as the gradient of its energy and by a quicker direct prediction, which needn't agree with it. This cell was quenched with the gradient, and the glasses in the method's own check against measurements with the direct forces. The optical permittivity is from r²SCAN in VASP.", "check_against_measurements": {"summary": "Barriers for holes were compared with 18 photoemission values from three groups, mostly of simple oxides on GaN. A change of insulator within one group's values was 0.63 eV off, against 1.03 eV for predicting no change, but among the metal oxides alone it was hardly better than predicting no change. Barriers for electrons failed the same check (1.6 eV off, no better than no change), and oxynitrides, the interface's own dipole and the other properties are unchecked.", "properties": {"barrier for holes": {"bar": "missed, with an error in a change of 0.63 eV, where 0.5 was allowed and predicting no change gives 1.03", "least_change_taken_as_resolved": "0.65 eV"}}, "failed": {"barrier for electrons": "an error in a change of 1.63 eV, against a bar of 0.50 and 1.60 for predicting no change"}}, "known_limit": "Against 12 measured cases on GaN and SiC, ten of this method's conduction edges were within about 0.8 eV, as often high as low. MgO's was about 3 eV too low, and that of an oxide of Al and Ti 1.5 eV too high. So a change in the barrier for electrons between insulators was no better than predicting none.", "caveats": ["By our own rule, a cell is partly crystallised if its cations' strongest Bragg peak is over half a perfect crystal's. Glassy ones have 0.15 to 0.4 of it, and some lie between.", "The hybrid's gaps of these glasses can miss those of real films by about 2 eV either way. Silica's is 9.9 eV against a measured 8.9 (Afanas'ev and Stesmans, 2000), and MgO's barriers on GaN are 2.3 eV for holes and 0.1 for electrons, against a measured 1.2 and 2.8 (Supardan and colleagues, 2019)."], "quench_ps": 13.8, "partly_crystallised": false, "density_g_cm3": 4.4, "optical_permittivity_zz": 4.104, "gap_ev": {"r2scan": 3.582, "hse06": 4.628, "dielectric_dependent_pbe0": 5.335, "dielectric_dependent_pbe0_with_vibrations": 5.297}, "cations": {"La": {"anions_around": 7.0, "median_bond_angstrom": 2.486}, "Nb": {"anions_around": 5.375, "median_bond_angstrom": 1.947}}, "largest_force_left_ev_angstrom": 0.056, "structure_from_learned_potential": {"lattice_angstrom": [[11.563, 0.0, 0.0], [0.0, 11.563, 0.0], [0.0, 0.0, 11.563]], "sites_fractional": [["O", 0.8174, 0.1267, 0.5874], ["Nb", 0.2227, 0.4041, 0.7757], ["O", 0.8249, 0.9031, 0.538], ["O", 0.7748, 0.1745, 0.9088], ["Nb", 0.7007, 0.3296, 0.8688], ["O", 0.8156, 0.8559, 0.7911], ["O", 0.1177, 0.1566, 0.2686], ["Nb", 0.1591, 0.9117, 0.5046], ["O", 0.2622, 0.3477, 0.9132], ["O", 0.6895, 0.995, 0.698], ["Nb", 0.8217, 0.115, 0.0478], ["O", 0.4886, 0.1686, 0.1673], ["O", 0.011, 0.9957, 0.4194], ["O", 0.1794, 0.059, 0.5822], ["O", 0.7162, 0.8328, 0.3425], ["Nb", 0.1319, 0.5472, 0.1382], ["Nb", 0.8622, 0.9915, 0.6684], ["Nb", 0.1111, 0.96, 0.0067], ["O", 0.4795, 0.5682, 0.6256], ["Nb", 0.6245, 0.1031, 0.2139], ["O", 0.3665, 0.2612, 0.366], ["O", 0.7036, 0.0109, 0.0937], ["O", 0.012, 0.3221, 0.9842], ["La", 0.2952, 0.0683, 0.2401], ["O", 0.1628, 0.1286, 0.0283], ["O", 0.94, 0.1859, 0.1607], ["O", 0.2637, 0.9275, 0.3899], ["O", 0.4841, 0.8229, 0.1108], ["O", 0.3964, 0.0265, 0.0028], ["O", 0.549, 0.3514, 0.5653], ["O", 0.953, 0.0269, 0.0078], ["O", 0.1654, 0.0008, 0.8489], ["La", 0.3916, 0.7122, 0.5287], ["O", 0.6359, 0.4429, 0.7742], ["O", 0.1278, 0.7182, 0.7898], ["O", 0.2756, 0.5131, 0.242], ["O", 0.4496, 0.4193, 0.101], ["O", 0.6034, 0.3203, 0.9933], ["O", 0.2761, 0.2721, 0.1476], ["O", 0.981, 0.5058, 0.4791], ["Nb", 0.518, 0.2839, 0.4252], ["Nb", 0.8869, 0.8602, 0.3616], ["La", 0.9304, 0.2974, 0.6172], ["O", 0.0018, 0.8814, 0.684], ["O", 0.2362, 0.6003, 0.0187], ["O", 0.0913, 0.3997, 0.1862], ["Nb", 0.9615, 0.1269, 0.3305], ["O", 0.2087, 0.6159, 0.4729], ["Nb", 0.8062, 0.5387, 0.4371], ["Nb", 0.4471, 0.2289, 0.6769], ["O", 0.8163, 0.038, 0.3217], ["O", 0.5647, 0.8872, 0.8796], ["O", 0.0663, 0.4625, 0.7915], ["O", 0.4041, 0.7445, 0.85], ["O", 0.1677, 0.94, 0.1497], ["O", 0.8792, 0.6817, 0.3878], ["O", 0.6642, 0.6066, 0.483], ["Nb", 0.641, 0.8424, 0.7457], ["La", 0.6471, 0.9989, 0.4874], ["O", 0.9867, 0.1052, 0.7252], ["O", 0.1345, 0.2722, 0.7016], ["O", 0.0801, 0.6443, 0.2542], ["La", 0.6598, 0.4482, 0.148], ["O", 0.6748, 0.6771, 0.7229], ["O", 0.9443, 0.2503, 0.42], ["O", 0.7299, 0.2202, 0.1525], ["O", 0.7787, 0.4506, 0.313], ["Nb", 0.6321, 0.5427, 0.6404], ["O", 0.2878, 0.5546, 0.7787], ["O", 0.2436, 0.8247, 0.6022], ["O", 0.6334, 0.1817, 0.3699], ["O", 0.5471, 0.8455, 0.6146], ["O", 0.9407, 0.8576, 0.2233], ["O", 0.7799, 0.4503, 0.579], ["Nb", 0.3664, 0.3854, 0.2289], ["O", 0.0138, 0.8264, 0.9535], ["Nb", 0.4232, 0.8739, 0.974], ["O", 0.043, 0.7915, 0.4573], ["Nb", 0.1531, 0.1093, 0.7306], ["O", 0.6413, 0.6526, 0.185], ["O", 0.9062, 0.6227, 0.8295], ["O", 0.5559, 0.2309, 0.7947], ["O", 0.5235, 0.407, 0.3153], ["O", 0.3317, 0.1469, 0.7584], ["Nb", 0.065, 0.6311, 0.4183], ["Nb", 0.9385, 0.4696, 0.899], ["Nb", 0.5854, 0.7842, 0.2505], ["Nb", 0.0879, 0.2503, 0.1069], ["O", 0.7849, 0.4428, 0.9749], ["La", 0.4179, 0.2318, 0.977], ["O", 0.2551, 0.8354, 0.9728], ["O", 0.5534, 0.9725, 0.2882], ["O", 0.8585, 0.3567, 0.7961], ["O", 0.008, 0.5484, 0.0312], ["O", 0.3469, 0.3571, 0.6707], ["Nb", 0.9703, 0.7747, 0.8103], ["O", 0.481, 0.1414, 0.543], ["Nb", 0.2579, 0.6836, 0.8782], ["O", 0.4778, 0.7384, 0.3514]]}, "structure_after_r2scan": {"lattice_angstrom": [[11.525, -0.423, -0.126], [-0.423, 11.609, 0.322], [-0.126, 0.322, 11.781]], "sites_fractional": [["O", 0.8238, 0.1262, 0.5749], ["Nb", 0.2305, 0.4136, 0.7798], ["O", 0.7976, 0.8851, 0.5268], ["O", 0.7584, 0.1845, 0.926], ["Nb", 0.693, 0.336, 0.8569], ["O", 0.8369, 0.8471, 0.7665], ["O", 0.1019, 0.1399, 0.2693], ["Nb", 0.146, 0.9018, 0.5424], ["O", 0.2693, 0.3507, 0.9137], ["O", 0.7174, 0.989, 0.699], ["Nb", 0.8045, 0.1292, 0.0649], ["O", 0.4694, 0.1285, 0.1708], ["O", 0.9839, 0.0024, 0.4809], ["O", 0.1917, 0.0557, 0.6027], ["O", 0.7254, 0.8215, 0.3114], ["Nb", 0.14, 0.5525, 0.127], ["Nb", 0.8822, 0.9856, 0.6426], ["Nb", 0.0783, 0.9796, 0.0072], ["O", 0.4826, 0.5843, 0.5976], ["Nb", 0.6132, 0.0894, 0.2332], ["O", 0.3516, 0.2584, 0.3625], ["O", 0.693, 0.0127, 0.1196], ["O", 0.9861, 0.3199, 0.9967], ["La", 0.2836, 0.0587, 0.2706], ["O", 0.1325, 0.1525, 0.0112], ["O", 0.9246, 0.1909, 0.1792], ["O", 0.2447, 0.9236, 0.417], ["O", 0.5238, 0.8352, 0.1114], ["O", 0.4483, 0.0209, 0.9471], ["O", 0.5425, 0.3676, 0.5586], ["O", 0.928, 0.0326, 0.0286], ["O", 0.1572, 0.0039, 0.8627], ["La", 0.3918, 0.7406, 0.5186], ["O", 0.6354, 0.4491, 0.7561], ["O", 0.1406, 0.7418, 0.8114], ["O", 0.2837, 0.5144, 0.231], ["O", 0.4452, 0.3983, 0.1], ["O", 0.5828, 0.3193, 0.9706], ["O", 0.267, 0.2522, 0.1535], ["O", 0.9872, 0.5046, 0.4594], ["Nb", 0.5038, 0.2948, 0.4234], ["Nb", 0.8741, 0.8427, 0.3871], ["La", 0.935, 0.2977, 0.6161], ["O", 0.0187, 0.875, 0.6694], ["O", 0.2443, 0.5894, 0.0092], ["O", 0.1026, 0.3952, 0.173], ["Nb", 0.9435, 0.1151, 0.3505], ["O", 0.2113, 0.6318, 0.4633], ["Nb", 0.8116, 0.5215, 0.4227], ["Nb", 0.4474, 0.2446, 0.6774], ["O", 0.7817, 0.0759, 0.3393], ["O", 0.6132, 0.8454, 0.8819], ["O", 0.0709, 0.4558, 0.8002], ["O", 0.4158, 0.7705, 0.8241], ["O", 0.1712, 0.9524, 0.1284], ["O", 0.8854, 0.6745, 0.3628], ["O", 0.6787, 0.5996, 0.4621], ["Nb", 0.6585, 0.8303, 0.7351], ["La", 0.6389, 0.0339, 0.5125], ["O", 0.9901, 0.0956, 0.7199], ["O", 0.1389, 0.2757, 0.7036], ["O", 0.0954, 0.6496, 0.2403], ["La", 0.6563, 0.4307, 0.1345], ["O", 0.6871, 0.6754, 0.6927], ["O", 0.9666, 0.2448, 0.4253], ["O", 0.7073, 0.2249, 0.1556], ["O", 0.7723, 0.4346, 0.3059], ["Nb", 0.6286, 0.5437, 0.6145], ["O", 0.2936, 0.5677, 0.7806], ["O", 0.2417, 0.8143, 0.6221], ["O", 0.6099, 0.2016, 0.37], ["O", 0.5488, 0.8575, 0.6172], ["O", 0.9446, 0.9333, 0.2795], ["O", 0.7849, 0.4372, 0.5633], ["Nb", 0.3557, 0.3813, 0.2246], ["O", 0.0029, 0.833, 0.9572], ["Nb", 0.4639, 0.8697, 0.962], ["O", 0.0365, 0.7856, 0.4628], ["Nb", 0.1621, 0.1155, 0.7379], ["O", 0.6271, 0.6225, 0.1831], ["O", 0.9206, 0.6215, 0.8282], ["O", 0.5756, 0.2263, 0.7682], ["O", 0.5085, 0.4155, 0.3098], ["O", 0.3318, 0.1596, 0.7713], ["Nb", 0.0701, 0.6392, 0.4005], ["Nb", 0.9448, 0.4474, 0.9059], ["Nb", 0.5883, 0.7539, 0.2413], ["Nb", 0.0829, 0.2407, 0.1262], ["O", 0.7802, 0.4418, 0.9635], ["La", 0.402, 0.2153, 0.9883], ["O", 0.3095, 0.8095, 0.9945], ["O", 0.5469, 0.9777, 0.3368], ["O", 0.8536, 0.354, 0.7904], ["O", 0.0102, 0.5458, 0.03], ["O", 0.3541, 0.3718, 0.6813], ["Nb", 0.9767, 0.7704, 0.8148], ["O", 0.4605, 0.1568, 0.5491], ["Nb", 0.2762, 0.6963, 0.8758], ["O", 0.4726, 0.7238, 0.342]]}, "run_times": ["r²SCAN and HSE06 on the channel's crystal in our DFT code (4 atoms): 11 s on 16 vCPUs (Intel Xeon).", "melt and quench of the insulator on the channel with PET-MAD, 10 runs (276 atoms): 1,165 to 1,788 s each on 16 vCPUs (AMD EPYC).", "r²SCAN relaxation of the stack in our DFT code, 10 runs (366 atoms): 422 to 1,496 s each on 16 vCPUs (Intel Xeon).", "melt, quench and vibrations of the glass with PET-MAD, on its energy's gradient, 6 runs (99 atoms): 2,965 to 4,524 s each on 4 vCPUs (AMD EPYC).", "r²SCAN relaxation of the glass in our DFT code, 6 runs (99 atoms): 194 to 947 s each on 16 vCPUs (AMD EPYC, Intel Xeon).", "levels of the glass in our DFT code, once with HSE06 and twice with dielectric-dependent PBE0, 6 runs (99 atoms): 250 to 1,086 s each on 16 vCPUs (AMD EPYC, Intel Xeon)."]}